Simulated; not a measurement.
{"formula": "CsRb2PaS4", "space_group": "C2/m", "property": "effective masses", "method": {"name": "r²SCAN+rVV10 without spin–orbit coupling or phonons, as the bare bands' conductivity masses, averaged over each edge's carriers at 300 K", "program": "The DFT code and BoltzTraP2 26.3.1"}, "notes": ["A carrier's mass is the harmonic mean over directions.", "The distance to the next band is the least at one k-point, among the states within 0.1 eV of the edge.", "Values are capped at 50 mₑ. A heavier mass is only rough, and the interpolation's noise can make it far too light.", "In reality an actinide's 5f bands are much changed by spin–orbit coupling and by correlation, which are left out, so the figures for any edge that is made of them are only a rough guide.", "Coordinates of k are in the reciprocal axes of the conventional cell.", "The remaining notes are on the crystal's structure and ground state.", "Few compounds of Pa have been made, so a missing competing phase is likelier than usual.", "The gap in r²SCAN+rVV10 is typically 20 to 30% too narrow, by our tests.", "With spin–orbit coupling a gap in r²SCAN+rVV10 is usually too narrow, so it needn't be nearer the real one than the gap without."], "caution": "Some of these results are doubtful; see the notes after them.", "structure": {"cell": {"a": 14.873, "b": 4.214, "c": 8.31, "beta": 105.88}, "sites": [["Cs", "2a", 0, 0, 0], ["Rb", "4i", 0.2694, 0, 0.7605], ["Pa", "2d", 0, 0.5, 0.5], ["S", "4i", 0.0973, 0, 0.4186], ["S", "4i", 0.3888, 0, 0.2036]], "relaxed_in": "r²SCAN+rVV10", "starting_structure": "a calculated one from the Alexandria database"}, "values": {"electron_mass_mₑ": 7.4, "electron_masses_by_direction_mₑ": {"along b": 2.6, "at 7° from a": "over 50", "at 7° from the normal to the ab plane": "over 50"}, "electron_density_of_states_mass_mₑ": 15, "effective_density_of_conduction_states_at_300_K_per_cm3": 1.5e+21, "conduction_bottom_at": "zone-boundary point k = (0.5, 0.5, 0)", "distance_to_the_next_conduction_band_eV": 0.0, "hole_mass_mₑ": 2.0, "hole_masses_by_direction_mₑ": {"at 3° from c": 1.2, "along b": 1.7, "at 3° from the normal to the bc plane": 16}, "hole_density_of_states_mass_mₑ": 3.5, "effective_density_of_valence_states_at_300_K_per_cm3": 1.6e+20, "valence_top_at": "zone-boundary point k = (1, 0, −0.5)", "distance_to_the_next_valence_band_eV": 0.16}, "ground_state": {"method": "r²SCAN+rVV10", "program": "dft", "energy_above_hull_meV_per_atom": 3, "magnetic_order": "none"}, "notes_on_the_results": {"notes": ["Electrons, whose edge lies at the zone-boundary point k = (0.5, 0.5, 0): 2.58 mₑ along b, 78 at 7° from a and 270 at 7° from the normal to the ab plane, with a harmonic mean of 7.41. Their density-of-states mass, with all bands and valleys, is 15.3 mₑ. At the edge's own wavevector, the next band lies 0.02 eV higher. Among the states within 0.1 eV of the edge, that vertical distance falls to zero."], "on_the_method": {"known_error": "We have no test on bands as narrow as its electrons', whose masses depend strongly on the functional, and whose real carriers often hop as small polarons."}}, "run_times": {"this_property": ["r²SCAN+rVV10 single point with band energies (8 atoms, 36 k-points, bands at 64 k-points): 10 s on 4 vCPUs (Intel Xeon).", "r²SCAN+rVV10 single point with band energies, 4 runs (8 atoms, 36 k-points): from 7 s (bands at 289 k-points) to 13 s (bands at 259 k-points) on 16 vCPUs, summing to 42 s.", "BoltzTraP2, band interpolation and Boltzmann transport (8 atoms, 8 bands, 576 irreducible k-points): 8 s on 4 vCPUs (Intel Xeon).", "Together these used 12 vCPU-minutes."]}}